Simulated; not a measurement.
{"subject": "Segregation of Si to the coincidence interface of Mo(110) with Ta-terminated WC-type TaN(0001)", "series": ["Guests at the coincidence interface of Mo(110) with Ta-terminated WC-type TaN(0001), in which the guest changes", "Si at the interfaces of Mo (bcc), in which the other material or the faces that meet changes"], "method": "Plane-wave PAW r²SCAN, at a cutoff of 510 eV, with no spin–orbit coupling, zero-point energy or entropy. The periodic cell has 188 sites and one guest for every 1.05 nm² of the interface, 7.7 Å from its images. Its size is fixed, and its second interface, whose atoms are held, is 13.5 Å away across the Mo. The learned potential PET-MAD proposed forms at the interface from 108 starts. r²SCAN relaxed 11 of those forms, mostly the likeliest to be lowest. The perfect crystal, in a cell of 128 sites, was searched likewise. The starts had the guest both on sites and in holes, and an atom that it replaces goes to the perfect crystal. A guest beside a vacancy wasn't tried, and a large one may lie lower there. Nor was it tried on the sites of the TaN or inside that, where it may lie lower. Relaxations ran to 0.015 eV/Å, looser than the program's default, on 3 k-points with a Gaussian smearing of 0.25 eV. Each energy is a single point on 23 k-points, at a smearing of 0.15 eV, with a search for lower electronic states, extrapolated to no smearing. In those the program solves a few k-points and interpolates to the rest, which isn't its default, and the search's trials take a coarser mesh. The other cells' meshes are about as dense. The other methods are such single points on r²SCAN's lowest structures, scaled to their own volume of Mo: PBEsol (480 eV, lengths × 0.9932) and RPBE (480 eV, lengths × 1.008). Neighbours are an element's atoms up to 1.25 times as far as its nearest. A segregation energy is a form's energy less that of the guest's lowest form in the perfect crystal, so a negative one means that the interface binds it. Whether the guest would dissolve or precipitate isn't tested.", "known_errors": "In our tests on 6 cases at interfaces, twice the area moved the lowest segregation energy by 0.04 eV on average (8% of the mean size, and at most 0.11 eV), and the change in the work of separation by 0.07 eV on average (8% of the mean size, and at most 0.18 eV). Harder searches on other potentials found a form over 0.05 eV lower, in the bulk or at the interface, in none of 20 random cases, and on the faces in 4 of 20. None of those tests had a compound wire or SiO2. ", "lab_check": "Too few measurements could be compared to pass or fail our segregation energies at interfaces. Against the only one, a loosely measured enthalpy at Al's interface with Al₂O₃, r²SCAN bound the guest too weakly, by 57% of the measured size.", "clean_interface": {"method": "r²SCAN", "surface_cells_of_wire_and_partner": [15, 14], "angle_between_their_shortest_lattice_vectors_deg": 0.4, "wire_strain_percent": 0, "partner_principal_strains_percent": [1.4, -0.7], "wire_thickness_A": 13.5, "partner_thickness_A": 11.0, "wire_atoms_in_a_full_layer": 15, "wire_atoms_added_at_the_interface": 0, "wires_outer_layers": [{"atoms": 15, "spacing_from_the_partners_first_layer_A": 2.37}], "pairs_across_the_interface": {"Mo-N": {"shortest_A": 3.87}, "Mo-Ta": {"shortest_A": 2.72, "within_3.89_A": {"pairs_per_nm2": 53.2, "mean_A": 3.09}}}, "work_of_separation_J_m2": 5.8, "work_of_parting_one_layer_within_the_wire_J_m2": 6.04, "found_by": "learned potentials' searches over translations and the number of the wire's atoms, with the lowest forms relaxed in r²SCAN. The orientation and termination were chosen, and the interface was kept sharp."}, "in_the_perfect_crystal": [{"form": "in place of Mo", "r²SCAN": {"site_without_the_guest": {"neighbours": "14 Mo at a mean 2.91 Å", "Voronoi_volume_A3": 15.6}, "guest_to_neighbours_A": {"Mo": [2.73, 2.74, 2.74, 2.74, 2.74, 2.74, 2.74, 2.74, 3.11, 3.11, 3.11, 3.11, 3.11, 3.11]}, "guest_Voronoi_volume_A3": 15.6, "largest_move_of_the_host_A": 0.04, "guest_Bader_charge_e": -0.56}}], "at_the_interface": [{"form": "in place of Mo, 1.2 Å from the plane", "such_places_per_nm2": 0.95, "r²SCAN": {"site_without_the_guest": {"neighbours": "10 Mo at a mean 2.90 Å and 3 Ta at a mean 2.98 Å", "Voronoi_volume_A3": 16.3}, "guest_to_neighbours_A": {"Mo": [2.64, 2.66, 2.67, 2.68, 2.8, 2.8, 3.06, 3.09, 3.1, 3.3], "Ta": [2.75, 2.99, 3.06]}, "guest_Voronoi_volume_A3": 16.0, "largest_move_of_the_host_A": 0.06, "guest_Bader_charge_e": -0.66, "segregation_energy_eV": -0.39}}, {"form": "in place of Mo, 1.2 Å from the plane", "such_places_per_nm2": 0.95, "r²SCAN": {"site_without_the_guest": {"neighbours": "10 Mo at a mean 2.89 Å and 3 Ta at a mean 2.96 Å", "Voronoi_volume_A3": 16.2}, "guest_to_neighbours_A": {"Mo": [2.64, 2.66, 2.68, 2.68, 2.79, 2.81, 3.05, 3.07, 3.11, 3.29], "Ta": [2.75, 3.01, 3.04]}, "guest_Voronoi_volume_A3": 15.9, "largest_move_of_the_host_A": 0.08, "guest_Bader_charge_e": -0.66, "segregation_energy_eV": -0.36}}, {"form": "in place of Mo, 1.2 Å from the plane", "such_places_per_nm2": 0.95, "r²SCAN": {"site_without_the_guest": {"neighbours": "10 Mo at a mean 2.88 Å and 3 Ta at a mean 2.98 Å", "Voronoi_volume_A3": 16.1}, "guest_to_neighbours_A": {"Mo": [2.66, 2.66, 2.69, 2.7, 2.77, 2.8, 3.06, 3.09, 3.1, 3.25], "Ta": [2.75, 3.0, 3.02]}, "guest_Voronoi_volume_A3": 16.0, "largest_move_of_the_host_A": 0.06, "guest_Bader_charge_e": -0.7, "segregation_energy_eV": -0.32}}, {"form": "in place of Mo, 1.2 Å from the plane", "such_places_per_nm2": 0.95, "r²SCAN": {"site_without_the_guest": {"neighbours": "10 Mo at a mean 2.91 Å and 3 Ta at a mean 2.99 Å", "Voronoi_volume_A3": 16.5}, "guest_to_neighbours_A": {"Mo": [2.65, 2.66, 2.68, 2.69, 2.79, 2.8, 3.08, 3.09, 3.11, 3.29], "Ta": [2.75, 2.95, 3.12]}, "guest_Voronoi_volume_A3": 16.0, "largest_move_of_the_host_A": 0.16, "guest_Bader_charge_e": -0.66, "segregation_energy_eV": -0.32}}, {"form": "in place of Mo, 1.2 Å from the plane", "such_places_per_nm2": 0.95, "r²SCAN": {"site_without_the_guest": {"neighbours": "10 Mo at a mean 2.89 Å and 3 Ta at a mean 2.99 Å", "Voronoi_volume_A3": 16.3}, "guest_to_neighbours_A": {"Mo": [2.66, 2.67, 2.68, 2.7, 2.77, 2.81, 3.08, 3.09, 3.1, 3.26], "Ta": [2.75, 2.97, 3.07]}, "guest_Voronoi_volume_A3": 16.0, "largest_move_of_the_host_A": 0.09, "guest_Bader_charge_e": -0.69, "segregation_energy_eV": -0.3}}, {"form": "in place of Mo, 1.2 Å from the plane", "such_places_per_nm2": 0.95, "r²SCAN": {"site_without_the_guest": {"neighbours": "10 Mo at a mean 2.90 Å and 3 Ta at a mean 2.94 Å", "Voronoi_volume_A3": 16.2}, "guest_to_neighbours_A": {"Mo": [2.65, 2.66, 2.69, 2.7, 2.77, 2.81, 3.03, 3.05, 3.11, 3.25], "Ta": [2.75, 2.96, 3.1]}, "guest_Voronoi_volume_A3": 15.9, "largest_move_of_the_host_A": 0.15, "guest_Bader_charge_e": -0.67, "segregation_energy_eV": -0.24}}, {"form": "in place of Mo, 1.2 Å from the plane (the roomiest site)", "such_places_per_nm2": 0.95, "r²SCAN": {"site_without_the_guest": {"neighbours": "10 Mo at a mean 2.92 Å and 4 Ta at a mean 3.14 Å", "Voronoi_volume_A3": 16.6}, "guest_to_neighbours_A": {"Mo": [2.66, 2.67, 2.7, 2.7, 2.77, 2.8, 3.08, 3.1, 3.15, 3.26], "Ta": [2.75, 2.89, 3.22]}, "guest_Voronoi_volume_A3": 16.2, "largest_move_of_the_host_A": 0.23, "guest_Bader_charge_e": -0.66, "segregation_energy_eV": -0.13}}, {"form": "in place of Mo, 3.4 Å from the plane (the tightest site)", "such_places_per_nm2": 0.95, "r²SCAN": {"site_without_the_guest": {"neighbours": "14 Mo at a mean 2.91 Å", "Voronoi_volume_A3": 15.6}, "guest_to_neighbours_A": {"Mo": [2.67, 2.73, 2.74, 2.74, 2.75, 2.75, 2.75, 2.76, 3.06, 3.09, 3.12, 3.13, 3.13, 3.14]}, "guest_Voronoi_volume_A3": 15.6, "largest_move_of_the_host_A": 0.11, "guest_Bader_charge_e": -0.56, "segregation_energy_eV": 0.09}}], "lowest_form": {"segregation_energy_eV": {"r²SCAN": -0.39, "PBEsol": -0.35, "RPBE": -0.35}, "agreement": "The methods agree on the sign. In r²SCAN, PBEsol and RPBE the interface binds the guest. They span 0.04 eV, or 10% of the largest."}, "cohesion": {"method": "The cell is parted between its two materials by 13 Å of vacuum, with a dipole correction, and relaxed. The change in the work of separation is the guest's energy on the faces less that in its lowest form at the interface (Rice and Wang's measure), so a positive one strengthens it and a negative one embrittles it. This is ideal brittle parting, with no plasticity, and it matters only as far as the guest gathers there. r²SCAN relaxed 5 of the potential's forms on the faces. The two materials stay joined at the cell's second interface.", "lab_check": "This sort missed its lab check, of the sign of a guest's effect on adhesion. With the guest in the lowest form that counted on either face, r²SCAN (in some cases r²SCAN+rVV10) had the right sign in 12 of 13 cases where it lowers a measured adhesion, and in 6 of 11 where it raises one (3 of 11 before we found values on oxides' faces unsound, and stopped counting them). With the guest kept on the wire's face those were 9 of 13 and 9 of 11. Most of the measurements are loose, and a bare face can be far more reactive than a real one.", "doubts": ["Some of these results are doubtful; see the notes after them."], "with_the_guest_on_the_face_of_the_wire": {"form": "in place of Mo, in the outermost plane of the face of Mo", "r²SCAN": {"site_without_the_guest": {"neighbours": "10 Mo at a mean 2.87 Å"}, "guest_to_neighbours_A": {"Mo": [2.7, 2.7, 2.71, 2.71, 2.72, 2.72, 3.07, 3.07, 3.08, 3.08]}, "largest_move_of_the_host_A": 0.08, "guest_Bader_charge_e": -0.61, "change_in_work_function_eV": -0.02, "segregation_energy_eV": -1.18}, "change_in_work_of_separation_eV_per_guest": {"r²SCAN": -0.79, "PBEsol": -0.75, "RPBE": -0.75}, "at_this_coverage": {"r²SCAN": {"J_m2": -0.12, "percent_of_the_clean_work": -2.1}}, "agreement": "The methods agree on the sign. In r²SCAN, PBEsol and RPBE it lowers the work of separation of the interface. They span 0.04 eV, or 5% of the largest."}, "with_the_guest_on_the_face_of_the_other_material": {"form": "added, 1.9 Å beyond the outermost plane of the face of TaN", "r²SCAN": {"guest_to_neighbours_A": {"Ta": [2.57, 2.57, 2.59], "N": [3.37]}, "largest_move_of_the_host_A": 0.05, "guest_Bader_charge_e": -0.73, "change_in_work_function_eV": 0.05, "segregation_energy_eV": -0.34}, "change_in_work_of_separation_eV_per_guest": {"r²SCAN": 0.05, "PBEsol": 0.29, "RPBE": 0.01}, "at_this_coverage": {"r²SCAN": {"J_m2": 0.01, "percent_of_the_clean_work": 0.1}}, "agreement": "In PBEsol it raises the work of this parting, which isn't the easiest. In r²SCAN and RPBE the value is within 0.05 eV of zero. They span 0.28 eV, or 97% of the largest."}, "notes_on_the_results": {"doubts": ["In r²SCAN, on the faces, the cell without the guest is magnetic, which may be an artefact."]}}, "structure": {"about": "The lowest form at the interface, relaxed in r²SCAN, in Å, from the guest outwards. The interface is normal to z.", "cell": [[0.0, 7.718, 0.0], [-13.643, 0.0, 0.0], [-0.869, -1.413, 24.556]], "atoms": "Si 0.00 0.00 0.00; Mo 0.85 1.21 -2.19; Mo -0.99 2.47 0.02; Mo 2.67 -0.02 0.06; Mo 0.81 -2.56 0.03; Ta -1.36 -0.30 2.37; Mo -0.99 -1.39 -2.21; Mo -2.80 -0.15 0.02; Ta 1.56 -0.97 2.36; Ta 0.60 1.80 2.40; Mo 1.72 -1.35 -2.14; Mo 1.72 2.57 0.05; Mo -1.87 1.14 -2.20; Mo -1.90 -2.70 0.03; Ta -0.41 -3.14 2.42; N -0.07 -1.42 3.85; Ta -2.36 2.52 2.42; N -1.06 1.38 3.86; Mo 3.57 1.19 -2.15; Mo -0.08 3.77 -2.19; N 1.89 0.78 3.86; Mo -0.06 -0.12 -4.42; Mo 3.55 -2.64 0.08; Mo -3.72 2.40 -0.02; Ta 3.52 1.32 2.40; Mo -3.71 -1.44 -2.22; Ta -3.34 -2.37 2.42; N -3.00 -0.75 3.87; Ta -4.31 0.43 2.41; Mo 2.66 3.76 -2.15; Ta 2.55 -3.70 2.40; Mo 4.49 2.46 0.09; Mo 2.66 -0.11 -4.40; Mo -0.98 2.45 -4.42; Mo 4.48 -1.41 -2.15; Mo -2.80 3.72 -2.24; N 2.85 -1.96 3.86; Mo 0.84 -2.69 -4.41; Mo -2.81 -0.13 -4.42; Mo -4.62 1.13 -2.20; Ta 4.48 -1.39 2.40; N 0.91 3.52 3.85; Mo 1.75 2.46 -4.40; Mo 5.39 -0.17 0.08; Mo -4.63 -2.80 -0.03; Ta -1.37 -0.26 5.28; Mo -1.89 -2.70 -4.42; Mo -5.52 -0.24 0.01; Ta 1.55 -0.84 5.28; N -2.04 -3.54 3.88; Ta 0.57 1.91 5.29; N -3.99 2.02 3.89; Ta -0.40 -3.03 5.29; N 4.81 0.29 3.88; N 3.84 3.02 3.88; Mo 3.55 -2.68 -4.38; Mo -3.71 2.44 -4.41; Ta -2.35 2.52 5.30; Ta 3.50 1.38 5.30; Ta -5.28 3.21 2.40; Ta -3.33 -2.43 5.30; Mo 4.47 2.45 -4.40; Mo 6.29 1.14 -2.17; Mo 0.85 1.16 -6.64; Ta -4.30 0.34 5.30; Mo -6.43 2.33 0.04; Mo -0.98 -1.42 -6.64; N -0.08 -1.37 6.73; Ta 2.52 -3.59 5.29; Mo 5.38 3.73 -2.15; Mo 6.31 -2.78 0.07; Ta 6.42 0.95 2.40; Ta -6.26 -1.77 2.40; N -4.95 -2.93 3.89; Mo 5.38 -0.13 -4.40; Mo -4.63 -2.71 -4.43; N -1.05 1.40 6.73; Mo -6.45 -1.43 -2.18; Ta 5.45 3.64 2.40; Mo -1.90 1.16 -6.64; Mo 1.76 -1.41 -6.64; Mo -5.54 3.70 -2.20; N 1.87 0.82 6.74; Ta 4.47 -1.36 5.30; N -5.92 -0.18 3.88; Mo -5.54 -0.14 -4.42; N 5.78 -2.43 3.88; N -3.00 -0.77 6.74; N 2.85 -1.93 6.74; Mo -0.07 3.73 -6.63; Mo 3.57 1.17 -6.64; Mo -3.72 -1.43 -6.65; N -2.03 -3.55 6.74; N 0.90 -4.14 6.74; N -3.97 1.99 6.74; Mo 2.66 3.74 -6.65; Ta -5.28 3.10 5.30; Mo -2.81 3.72 -6.65; Mo 6.28 -2.70 -4.41; Mo 4.48 -1.41 -6.66; Mo -6.45 2.44 -4.41; Mo -4.63 1.14 -6.66; N 4.80 0.29 6.74; Ta -1.38 -0.25 8.18; N -6.89 2.56 3.89; N 3.82 3.04 6.74; Ta 6.42 0.88 5.30; Ta 1.55 -0.84 8.19; Ta -6.25 -1.87 5.30; Ta 0.57 1.93 8.18; Ta 5.45 -4.10 5.30; Ta -0.40 -3.02 8.18; Mo -0.07 -0.13 -8.83; N -4.95 -2.97 6.74; Ta -2.35 2.53 8.18; N -5.92 -0.22 6.74; Ta 3.50 1.37 8.19; Ta -3.33 -2.42 8.18; N 5.77 -2.45 6.74; Mo -0.98 2.43 -8.84; Mo 6.28 1.16 -6.66; Ta -4.30 0.34 8.18; Mo 2.66 -0.11 -8.88; Mo 0.83 -2.69 -8.85; Ta 2.52 -3.60 8.19; Mo -2.80 -0.16 -8.86; Mo 5.38 3.74 -6.66; Mo 1.75 2.46 -8.86; Mo -6.45 -1.42 -6.67; Ta 4.47 -1.37 8.19; Mo -5.54 3.72 -6.66; Mo -1.89 -2.72 -8.85; N -0.08 -1.38 9.62; N -1.06 1.41 9.60; N 1.88 0.78 9.63; Mo -3.72 2.41 -8.87; Mo 3.57 -2.68 -8.89; N -6.90 2.53 6.74; N -3.01 -0.74 9.59; Ta -5.28 3.10 8.18; N 2.86 -1.97 9.62; Mo 4.48 2.46 -8.91; Mo -4.63 -2.73 -8.89; Mo 5.38 -0.12 -8.91; N -2.04 -3.52 9.59; Ta 6.42 0.87 8.19; Ta -6.25 -1.87 8.18; Mo -5.54 -0.15 -8.90; N 0.90 -4.17 9.63; N -3.98 2.03 9.59; Ta 5.45 -4.11 8.19; N 4.81 0.28 9.61; N 3.84 3.01 9.61; Ta -1.38 -0.24 11.06; Mo 0.84 1.17 -11.08; N -4.95 -2.93 9.60; Mo -1.00 -1.45 -11.10; Ta 1.57 -0.95 11.08; Ta 0.58 1.83 11.07; Mo 6.29 -2.70 -8.92; Mo -6.45 2.43 -8.91; N -5.92 -0.19 9.60; Mo -1.91 1.10 -11.06; Mo 1.75 -1.35 -11.06; N 5.78 -2.45 9.60; Ta -0.40 -3.07 11.07; Ta -2.36 2.58 11.06; Ta 3.53 1.28 11.09; Mo -0.08 3.71 -11.10; Mo 3.56 1.26 -11.12; Mo -3.71 -1.53 -11.07; Ta -3.34 -2.33 11.07; Ta -4.31 0.45 11.08; Ta 2.55 -3.71 11.09; Mo -2.82 3.64 -11.05; Mo 2.66 3.83 -11.09; Ta 4.49 -1.42 11.08; Mo -4.61 1.04 -11.11; Mo 4.47 -1.33 -11.15; N -6.89 2.54 9.60; Ta -5.28 3.20 11.08; Ta 6.42 0.90 11.08; Ta -6.25 -1.80 11.08; Mo 6.30 1.15 -11.16; Mo -5.51 3.63 -11.14; Mo 5.39 3.77 -11.15; Mo -6.42 -1.47 -11.15; Ta 5.46 -4.12 11.08"}, "run_times": ["relaxations with the learned potential PET-MAD, which propose the guest's sites, 3 runs (128 to 188 atoms): 60 to 404 s each on 16 vCPUs (AMD EPYC, Intel Xeon).", "r²SCAN relaxation, 4 runs (128 to 129 atoms): 151 to 391 s each on 8 vCPUs (AMD EPYC, Intel Xeon).", "r²SCAN single point, with a search for lower electronic states, in the DFT code, 4 runs (128 to 188 atoms): 35 to 348 s each on one H200.", "r²SCAN single point, with a search for lower electronic states, in the DFT code, 8 runs (128 to 188 atoms): 518 to 2,355 s each on 16 vCPUs (AMD EPYC, Intel Xeon).", "PBEsol stresses of the perfect crystal, for its lattice, in the DFT code (1 atoms): 5 s on 16 vCPUs (AMD EPYC).", "PBEsol single point, with a search for lower electronic states, in the DFT code, 2 runs (128 atoms): 269 to 347 s each on 16 vCPUs (AMD EPYC, Intel Xeon).", "RPBE stresses of the perfect crystal, for its lattice, in the DFT code (1 atoms): 4 s on 16 vCPUs (AMD EPYC).", "RPBE single point, with a search for lower electronic states, in the DFT code, 2 runs (128 atoms): 164 to 321 s each on 16 vCPUs (AMD EPYC).", "r²SCAN relaxation, 20 runs (188 to 189 atoms): 242 to 1,621 s each on 16 vCPUs (AMD EPYC, Intel Xeon).", "PBEsol single point, with a search for lower electronic states, in the DFT code, 3 runs (188 atoms): 28 to 40 s each on one H200.", "RPBE single point, with a search for lower electronic states, in the DFT code, 3 runs (188 atoms): 29 to 45 s each on one H200.", "r²SCAN relaxation (188 atoms): 20 s on one H200.", "r²SCAN single point, with a search for lower electronic states, in the DFT code (188 atoms): 123 s on one H100.", "r²SCAN single point, with a search for lower electronic states, in the DFT code (189 atoms): 3,766 s on 32 vCPUs (Intel Xeon).", "PBEsol single point, with a search for lower electronic states, in the DFT code (188 atoms): 44 s on one H100.", "RPBE single point, with a search for lower electronic states, in the DFT code (188 atoms): 48 s on one H100.", "PBEsol single point, with a search for lower electronic states, in the DFT code (189 atoms): 1,166 s on 32 vCPUs (AMD EPYC).", "RPBE single point, with a search for lower electronic states, in the DFT code (189 atoms): 2,136 s on 32 vCPUs (AMD EPYC)."]}